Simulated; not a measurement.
{"formula": "NaInTe2", "space_group": "I4/mcm", "property": "relaxed structure and ground state", "method": {"name": "rVV10", "program": "VASP 6.6.1", "in_general": "The crystal is relaxed with density functional theory in VASP, a plane-wave PAW code, using rVV10, a nonlocal van der Waals functional, with spin. DFT starts from a learned potential's guess (PET-MAD or PET-OMat) where that lies near the starting structure, and from the starting structure too where the guess goes far. A few collinear magnetic orders are tried wherever a moment survives, and the relaxation keeps the starting symmetry unless such an order lowers it. All this is at 0 K, for perfectly ordered crystals, without zero-point energy, spin–orbit coupling or a Hubbard U. VASP gives the energies, forces and stresses, and our own optimiser moves the atoms and the cell, with the stress corrected for the finite cutoff.", "caveats": ["Spin–orbit coupling, which is left out, may narrow or close this gap. In our tests on 257 tellurides, pooled over methods from PBE and r²SCAN to hybrids and G₀W₀, it took 0.2 eV off the gap in the median, and up to 0.6."]}, "values": {"volume_Å3_per_atom": 32.14, "density_g_per_cm3": 5.08, "formation_energy_eV_per_atom": -0.555, "band_gap_eV": 0.4, "least_direct_gap_eV": 0.54, "magnetic_order": "none"}, "structure": {"cell": {"a": 8.388, "c": 7.311}, "sites": [["Na", "4a", 0, 0, 0.25], ["In", "4b", 0, 0.5, 0.25], ["Te", "8h", 0.1879, 0.6879, 0]], "relaxed_in": "rVV10", "starting_structure": "a measured one from the Crystallography Open Database", "before_relaxation": {"space_group": "I4/mcm", "cell": {"a": 8.33, "c": 7.27}, "sites": [["Na", "4a", 0, 0, 0.25], ["In", "4b", 0, 0.5, 0.25], ["Te", "8h", 0.18, 0.68, 0]]}}, "measured": ["Measured at an unlisted temperature: a = 8.330 Å and c = 7.270 Å (Zeitschrift für Naturforschung B 27, 1308, 1972; COD 7222839). The relaxed volume is 2.0% larger. In the measured cell, the relaxed fractional coordinates put every atom within 0.10 Å of its measured place."], "notes_on_the_results": {"notes": ["Relaxed NaInTe₂: space group I4/mcm, 8 atoms in the primitive cell, 32.14 Å³ per atom, 5.08 g/cm³", "Neighbours: Na has 8 Te at 3.56 Å. In has 4 Te at 2.88 Å [InTe₄ tetrahedron, angles 101 to 114°]. Te has 2 In at 2.88 Å (79° apart) and 4 Na at 3.56 Å. The shortest Na–Na distance is 3.66 Å and In–In 3.66 Å.", "Formation energy: −0.555 eV per atom, from bcc Na (space group Im-3m), fcc In (space group Fm-3m, not its usual form) and trigonal Te (space group P3_121).", "Magnetism: no moments survive from a start with parallel spins.", "Band gap (rVV10): 0.40 eV, indirect, from a point near k = (0.18, 0.18, 0) to the zone-boundary point k = (1, 0, 0). The least direct gap is 0.54 eV, at the zone-boundary point k = (1, 0, 0). Spin–orbit coupling, which is left out, may narrow or close this gap. In our tests on 257 tellurides, pooled over methods from PBE and r²SCAN to hybrids and G₀W₀, it took 0.2 eV off the gap in the median, and up to 0.6. Here k is in the reciprocal axes of the conventional cell."]}, "run_times": {"this_calculation": ["VASP, rVV10 single point (8 atoms, 3×3×3 k-mesh, spin-polarised, light settings): 39 s on 16 vCPUs (AMD EPYC).", "The learned potential PET-OMat, finite-difference Hessian to precondition DFT's relaxation, 2 runs (8 atoms): 7 s each on 4 vCPUs (Intel Xeon).", "VASP, rVV10 relaxation, 2 runs (8 atoms): 70 s (72 k-points, 3 steps) and 2.5 min (3×3×3 k-mesh, 4 steps) on 16 vCPUs (AMD EPYC).", "VASP, rVV10 single point with band energies (8 atoms, 72 k-points, bands at 84 k-points): 68 s on 16 vCPUs (AMD EPYC).", "Together these used 88 vCPU-minutes."]}}